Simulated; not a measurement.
{"material": "P-6m2 WC(11-20) on Pm-3n Mo₃Ga(110)", "family": "joints between two conductors", "design": {"substrate": "Mo3Ga", "film": "WC", "fit": 1}, "method": "One abrupt interface between two stoichiometric slabs in vacuum, at 0 K, with the film strained to the substrate. Each crystal was relaxed beforehand in r²SCAN+rVV10 in VASP. The learned potential PET-MAD ranked its faces and endings, and with D3 chose the arrangement, and but for a ferromagnet set the film's thinning and inner displacements and each slab's far face, which DFT holds as they are. r²SCAN+rVV10 in our DFT code (PAW, 480 eV, dipole correction) relaxed up to 6 Å on each side of the interface, and the same atoms of each slab alone, for up to three pairs of endings. The values are those of the pair with the highest work of separation less what its two cuts cost in the potential.", "check_against_measurements": {"summary": "The works were compared with published values for 30 pairs. The 6 pairs of solid elements, whose values rest on estimated surface energies, were 0.27 J/m² off (root mean square), but the 24 of a metal on a carbide, nitride or boride, mostly measured as liquid drops and then raised by 28% (the median by which the solid metals' calculated surface energies exceed their liquids' measured surface tensions), were 1.3 J/m² too high on average, and their differences hardly beat predicting none (1.15 against 1.26 J/m²). The work functions of 41 faces, nearly all of elements, were 0.31 eV off, and 0.11 eV too low on average. Works between other compounds, and the distance, are unchecked. About a fifth of the library was added after this comparison: most of its magnets, ordered alloys and semimetals, every crystal of over 24 atoms, and those with Pr, Nd or a noble gas.", "properties": {"work of separation": {"bar": "missed, with an error in a change of 1.18 J/m², against a bar of 0.45 and 1.44 for predicting no change", "least_change_taken_as_resolved": "1.45 J/m²"}, "contact potential": {"bar": "missed, with an error in a change of 0.41 eV, against a bar of 0.30 and 0.82 for predicting no change", "least_change_taken_as_resolved": "0.45 eV"}}}, "known_limit": "Where a line on other endings gives only their values, their warnings weren't printed. Such an ending may have a field, charge in its bands, next to no gap or rearranged atoms, as about half of those in a test of junctions did.", "warnings": ["Nothing tests whether the two crystals would react, or whether this interface could be grown. Other faces, endings or oxygen contents can give very different values."], "caution": "Some of these results are doubtful; see the notes after them.", "substrate": {"formula": "Mo3Ga", "space_group": "Pm-3n", "lattice_lengths_A": [4.935, 4.935, 4.935], "face": "(110)", "cells_in_the_ending": 1, "outer_planes_before_relaxing": "Mo₂, Mo₂ at 0.9 Å, Mo₂ at 1.7 Å, Ga₂ at 2.6 Å", "bare_work_function_eV": 3.92}, "film": {"formula": "WC", "space_group": "P-6m2", "lattice_lengths_A": [2.905, 2.905, 2.833], "face": "(11-20)", "cells_in_the_ending": 1, "outer_planes_before_relaxing": "WC, WC at 1.5 Å, WC at 2.9 Å", "bare_work_function_eV": 4.77}, "fit": "5 cells of WC(11-20) on 2 of Mo₃Ga(110), with [1-100] along [001], in 68.9 Å² and 144 atoms; the film is strained by −1.5% and −1.9% in the plane and +1.0% along its normal", "values": {"work_of_separation_J_per_m2": 5.36, "shortest_distance_across_A": 1.94, "contact_potential_eV": 0.84}, "standard_errors": {}, "definitions": {"work_of_separation_J_per_m2": "The energy to part the interface into two relaxed slabs, with the film still strained.", "shortest_distance_across_A": "The shortest distance between an atom of the substrate and one of the film.", "contact_potential_eV": "The film's work function less the substrate's, on the bare faces that join."}, "search": ["the learned potential PET-MAD, with D3's dispersion, relaxed 30 placings of 3 pairs of endings, and has a work of separation of 5.68 J/m² for this one", "Mo₃Ga ends, before relaxing and in one cell of its face, in Mo₂, Mo₂ at 0.9 Å, Mo₂ at 1.7 Å, Ga₂ at 2.6 Å", "WC ends, before relaxing and in one cell of its face, in WC, WC at 1.5 Å, WC at 2.9 Å"], "other_endings": ["in the same DFT with Mo₃Ga ending in Ga, Mo₂ at 0.9 Å, Mo₂ at 1.7 Å, Mo₂ at 2.6 Å, which ranks 0.77 J/m² behind: contact potential +0.07 eV and work of separation 4.55 J/m²"], "bonding": "shortest distance across 1.94 Å (C–Mo, the film's atom first); contacts within 1.17 times their covalent radii and 0.7 Å of both atoms' shortest: C–Mo 11.6 per nm² at 1.94–2.37 Å, W–Mo 18.9 per nm² at 2.55–3.41 Å", "structure": {"cell_A": [[4.935, 0.0, 0.0], [0.0, 13.959, 0.0], [0.0, 0.0, 38.4]], "symbols": "Ga Ga Mo Mo Mo Mo Mo Mo Ga Ga Mo Mo Mo Mo Mo Mo Ga Ga Mo Mo Mo Mo Mo Mo Ga Ga Mo Mo Mo Mo Mo Mo Ga Ga Mo Mo Mo Mo Mo Mo Ga Ga Mo Mo Mo Mo Mo Mo Ga Ga Mo Mo Mo Mo Mo Mo Ga Ga Mo Mo Mo Mo Mo Mo W C W C W C W C W C W C W C W C W C W C W C W C W C W C W C W C W C W C W C W C W C W C W C W C W C W C W C W C W C W C W C W C W C W C W C W C W C W C W C W C", "substrate_atoms": 64, "positions_from_the_learned_potential_A": [[0.01, 13.93, 6.91], [2.47, 3.52, 6.91], [2.47, 6.2, 7.71], [4.93, 4.27, 7.7], [1.24, 1.75, 8.61], [3.71, 1.75, 8.61], [2.47, 4.43, 9.41], [0.0, 6.04, 9.41], [0.0, 3.49, 10.3], [2.47, 0.0, 10.3], [2.47, 2.61, 11.15], [0.0, 0.88, 11.15], [1.23, 5.23, 12.02], [3.7, 5.23, 12.02], [2.47, 0.87, 12.9], [0.0, 2.62, 12.9], [0.0, 0.0, 13.77], [2.47, 3.49, 13.77], [2.47, 6.11, 14.66], [4.93, 4.38, 14.62], [1.23, 1.76, 15.46], [3.69, 1.77, 15.45], [2.47, 4.32, 16.41], [0.03, 6.12, 16.38], [0.01, 3.53, 17.17], [2.47, 0.04, 17.17], [2.47, 2.54, 18.26], [0.05, 1.02, 17.84], [1.17, 5.17, 18.97], [3.61, 5.12, 18.92], [4.62, 0.35, 20.12], [0.03, 2.94, 19.81], [0.01, 6.95, 6.91], [2.47, 10.5, 6.91], [2.47, 13.18, 7.71], [4.93, 11.25, 7.7], [1.24, 8.72, 8.61], [3.71, 8.72, 8.61], [2.47, 11.41, 9.41], [0.0, 13.02, 9.41], [0.0, 10.47, 10.3], [2.47, 6.98, 10.3], [2.47, 9.59, 11.15], [0.0, 7.86, 11.15], [1.23, 12.21, 12.02], [3.7, 12.21, 12.02], [2.47, 7.85, 12.9], [0.0, 9.6, 12.9], [0.0, 6.98, 13.77], [2.47, 10.47, 13.77], [2.46, 13.06, 14.62], [4.93, 11.33, 14.62], [1.25, 8.73, 15.52], [3.7, 8.74, 15.52], [2.46, 11.3, 16.43], [4.93, 13.06, 16.33], [4.93, 10.53, 17.25], [2.54, 7.02, 17.33], [2.42, 9.59, 18.43], [0.13, 8.01, 18.0], [1.13, 12.36, 18.93], [3.58, 12.29, 18.85], [4.31, 7.28, 20.17], [4.77, 10.06, 19.92], [4.81, 8.62, 31.49], [3.35, 10.01, 31.44], [2.43, 8.62, 30.15], [0.78, 10.01, 30.12], [4.89, 8.62, 28.64], [3.24, 10.01, 28.64], [2.42, 8.62, 27.18], [0.77, 10.02, 27.18], [4.89, 8.62, 25.72], [3.23, 10.02, 25.71], [2.42, 8.62, 24.26], [0.77, 10.03, 24.27], [4.88, 8.62, 22.81], [3.22, 10.01, 22.79], [2.37, 8.66, 21.33], [0.87, 10.03, 21.58], [4.81, 11.41, 31.49], [3.35, 12.8, 31.44], [2.43, 11.41, 30.15], [0.78, 12.81, 30.12], [4.89, 11.41, 28.64], [3.24, 12.81, 28.64], [2.42, 11.41, 27.18], [0.77, 12.81, 27.18], [4.88, 11.42, 25.71], [3.23, 12.82, 25.7], [2.41, 11.42, 24.24], [0.76, 12.81, 24.24], [4.87, 11.42, 22.77], [3.19, 12.8, 22.73], [2.39, 11.37, 21.26], [0.77, 12.78, 21.27], [4.81, 0.24, 31.49], [3.35, 1.64, 31.44], [2.43, 0.25, 30.15], [0.78, 1.64, 30.12], [4.89, 0.24, 28.64], [3.24, 1.64, 28.64], [2.42, 0.25, 27.18], [0.77, 1.64, 27.18], [4.89, 0.25, 25.7], [3.23, 1.64, 25.69], [2.42, 0.25, 24.22], [0.77, 1.64, 24.22], [4.88, 0.24, 22.79], [3.23, 1.65, 22.73], [2.36, 0.2, 21.3], [0.82, 1.65, 21.34], [4.81, 3.04, 31.49], [3.35, 4.43, 31.44], [2.43, 3.04, 30.15], [0.78, 4.43, 30.12], [4.89, 3.04, 28.64], [3.24, 4.43, 28.64], [2.42, 3.04, 27.18], [0.77, 4.43, 27.18], [4.89, 3.04, 25.7], [3.23, 4.42, 25.7], [2.43, 3.04, 24.21], [0.77, 4.42, 24.22], [4.91, 3.05, 22.71], [3.24, 4.42, 22.71], [2.47, 3.04, 21.2], [0.84, 4.41, 21.21], [4.81, 5.83, 31.49], [3.35, 7.22, 31.44], [2.43, 5.83, 30.15], [0.78, 7.22, 30.12], [4.89, 5.83, 28.64], [3.24, 7.22, 28.64], [2.42, 5.83, 27.18], [0.77, 7.22, 27.18], [4.89, 5.82, 25.7], [3.24, 7.22, 25.71], [2.43, 5.82, 24.24], [0.77, 7.21, 24.26], [4.9, 5.82, 22.77], [3.25, 7.23, 22.8], [2.4, 5.84, 21.36], [0.86, 7.23, 21.5]], "relaxed_positions_A": [[0.01, 13.93, 6.91], [2.47, 3.52, 6.91], [2.47, 6.2, 7.71], [4.93, 4.27, 7.7], [1.24, 1.75, 8.61], [3.71, 1.75, 8.61], [2.47, 4.43, 9.41], [0.0, 6.04, 9.41], [0.0, 3.49, 10.3], [2.47, 0.0, 10.3], [2.47, 2.61, 11.15], [0.0, 0.88, 11.15], [1.23, 5.23, 12.02], [3.7, 5.23, 12.02], [2.47, 0.87, 12.9], [0.0, 2.62, 12.9], [0.0, 0.0, 13.77], [2.47, 3.49, 13.77], [2.48, 6.12, 14.66], [4.94, 4.37, 14.63], [1.24, 1.75, 15.47], [3.69, 1.75, 15.47], [2.48, 4.35, 16.4], [0.04, 6.11, 16.38], [0.04, 3.54, 17.18], [2.47, 0.05, 17.22], [2.51, 2.55, 18.27], [0.05, 1.02, 17.9], [1.17, 5.17, 19.03], [3.58, 5.07, 18.97], [4.58, 0.37, 20.14], [0.0, 2.93, 19.85], [0.01, 6.95, 6.91], [2.47, 10.5, 6.91], [2.47, 13.18, 7.71], [4.93, 11.25, 7.7], [1.24, 8.72, 8.61], [3.71, 8.72, 8.61], [2.47, 11.41, 9.41], [0.0, 13.02, 9.41], [0.0, 10.47, 10.3], [2.47, 6.98, 10.3], [2.47, 9.59, 11.15], [0.0, 7.86, 11.15], [1.23, 12.21, 12.02], [3.7, 12.21, 12.02], [2.47, 7.85, 12.9], [0.0, 9.6, 12.9], [0.0, 6.98, 13.77], [2.47, 10.47, 13.77], [2.47, 13.07, 14.64], [4.93, 11.33, 14.63], [1.26, 8.73, 15.53], [3.71, 8.74, 15.53], [2.46, 11.31, 16.42], [4.93, 13.06, 16.34], [4.93, 10.52, 17.26], [2.55, 7.02, 17.34], [2.4, 9.58, 18.42], [0.14, 7.99, 18.01], [1.14, 12.32, 18.98], [3.56, 12.26, 18.89], [4.3, 7.28, 20.2], [4.7, 10.04, 19.96], [4.78, 8.62, 31.51], [3.32, 10.02, 31.46], [2.4, 8.62, 30.17], [0.75, 10.02, 30.15], [4.87, 8.62, 28.66], [3.21, 10.02, 28.66], [2.39, 8.62, 27.2], [0.74, 10.02, 27.2], [4.86, 8.62, 25.75], [3.21, 10.02, 25.75], [2.39, 8.62, 24.29], [0.74, 10.03, 24.29], [4.86, 8.63, 22.85], [3.2, 10.01, 22.82], [2.35, 8.64, 21.36], [0.85, 10.02, 21.57], [4.78, 11.41, 31.51], [3.32, 12.81, 31.46], [2.4, 11.41, 30.17], [0.75, 12.81, 30.15], [4.87, 11.41, 28.66], [3.21, 12.81, 28.66], [2.39, 11.41, 27.2], [0.74, 12.81, 27.2], [4.86, 11.42, 25.74], [3.21, 12.81, 25.74], [2.39, 11.42, 24.28], [0.74, 12.81, 24.26], [4.86, 11.41, 22.79], [3.18, 12.8, 22.77], [2.4, 11.38, 21.31], [0.78, 12.79, 21.25], [4.78, 0.25, 31.51], [3.32, 1.64, 31.46], [2.4, 0.25, 30.17], [0.75, 1.64, 30.15], [4.87, 0.25, 28.66], [3.21, 1.64, 28.66], [2.39, 0.25, 27.2], [0.74, 1.64, 27.2], [4.86, 0.25, 25.73], [3.21, 1.65, 25.73], [2.4, 0.25, 24.27], [0.75, 1.65, 24.25], [4.86, 0.24, 22.82], [3.21, 1.65, 22.77], [2.34, 0.21, 21.35], [0.82, 1.65, 21.38], [4.78, 3.04, 31.51], [3.32, 4.43, 31.46], [2.4, 3.04, 30.17], [0.75, 4.43, 30.15], [4.87, 3.04, 28.66], [3.21, 4.43, 28.66], [2.39, 3.04, 27.2], [0.74, 4.43, 27.2], [4.87, 3.04, 25.72], [3.21, 4.43, 25.73], [2.41, 3.04, 24.25], [0.75, 4.43, 24.25], [4.89, 3.05, 22.75], [3.22, 4.43, 22.76], [2.47, 3.06, 21.24], [0.83, 4.41, 21.24], [4.78, 5.83, 31.51], [3.32, 7.22, 31.46], [2.4, 5.83, 30.17], [0.75, 7.22, 30.15], [4.87, 5.83, 28.66], [3.21, 7.22, 28.66], [2.39, 5.83, 27.2], [0.74, 7.23, 27.2], [4.86, 5.82, 25.74], [3.21, 7.22, 25.75], [2.4, 5.83, 24.28], [0.74, 7.22, 24.29], [4.88, 5.83, 22.81], [3.22, 7.24, 22.84], [2.39, 5.84, 21.4], [0.84, 7.24, 21.52]], "largest_force_eV_per_A": 0.074}, "notes_on_the_results": {"warnings": ["The interface has rearranged, moving an atom of Mo in Mo₃Ga by 2.2 Å. The work includes that, and another search could end elsewhere."]}, "run_times": ["structure search with the learned potential PET-MAD and D3 (144 atoms): 317 s on 16 vCPUs (AMD EPYC).", "r²SCAN+rVV10 relaxation of a slab in our DFT code, 5 runs (64 to 144 atoms): 102 to 710 s each on 16 vCPUs (AMD EPYC).", "r²SCAN+rVV10 single point of a slab in our DFT code, 5 runs (64 to 144 atoms): 70 to 496 s each on 16 vCPUs (AMD EPYC, Intel Xeon)."]}